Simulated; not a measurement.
{"formula": "Na2SrWF8", "space_group": "Pmmm", "property": "magnetic ground state among collinear orders", "method": {"name": "r²SCAN+U (U = 3 eV on W)", "program": "dft", "known_error": "On oxides and halides with a U in our tests, it told rightly whether a magnet has a net moment or is an antiferromagnet in 158 of 184, missed measured ordered moments by 0.3 μB on average, and gave an order to 10 of 11 that really have none. Its competing phases and elements may have used any of our builds. Put on one zero, their energies agreed within 0.13 meV per atom in nine of ten, but about one magnetic run in fifty ended in another state."}, "notes": ["The moments are spins alone, and a site's is that within a sphere whose radius is about 0.4 of its atom's shortest bond. That holds only a third to three quarters of a 4d or 5d ion's spin.", "The values with spin–orbit coupling rest on a further run, with no atom moved and the spins started along c. All the others leave it out.", "The gap in r²SCAN+U may be too narrow, but a U on Mo or W can also open a gap in a crystal that is really a metal.", "The magnetic orders were compared without spin–orbit coupling, which is strong on W, and can change which is lowest."], "caution": "Some of these results are doubtful; see the notes after them.", "values": {"magnetic_order": "ferromagnetic", "kind_of_order_is_decided_in_this_method": false, "net_moment_μB_per_formula_unit": 2.0, "magnetisation_T": 0.15, "site_moments_μB": {"W": 1.03}, "with_spin_orbit": {"sizes_of_spin_moments_μB": {"W": 1.02}, "net_spin_moment_μB_per_formula_unit": 1.97}, "without_it_on_the_same_k_points": {"sizes_of_spin_moments_μB": {"W": 1.03}, "net_spin_moment_μB_per_formula_unit": 2.0}, "list_of_orders": [{"order": "spins opposed in none of the W–W pairs at 3.70 Å, all at 5.56 Å and all at 7.74 Å", "energy_meV_per_magnetic_atom": -0.1}, {"order": "spins opposed in none of the W–W pairs at 3.70 Å, all at 5.56 Å and none at 7.74 Å", "energy_meV_per_magnetic_atom": -0.1}, {"order": "spins opposed in none of the W–W pairs at 3.70 Å, none at 5.56 Å and all at 7.74 Å", "energy_meV_per_magnetic_atom": 0.0}, {"order": "parallel spins", "energy_meV_per_magnetic_atom": 0}, {"order": "spins opposed in all of the W–W pairs at 3.70 Å, all at 5.56 Å and all at 7.74 Å", "energy_meV_per_magnetic_atom": 3.2}]}, "structure": {"cell": {"a": 3.7, "b": 5.561, "c": 7.742}, "sites": [["Na", "2q", 0, 0, 0.2403], ["Sr", "1f", 0.5, 0.5, 0], ["W", "1h", 0.5, 0.5, 0.5], ["F", "2m", 0, 0.2364, 0], ["F", "2n", 0, 0.2955, 0.5], ["F", "4v", 0.5, 0.2748, 0.2923]], "relaxed_in": "r²SCAN+U (U = 3 eV on W)", "starting_structure": "a calculated one from the Alexandria database"}, "ground_state": {"method": "r²SCAN+U", "program": "dft", "energy_above_hull_meV_per_atom": 50}, "notes_on_the_results": {"notes": ["By their coarse meshes of k-points, the list's energies can be several meV off.", "The magnetic order is undecided, since the lowest states are too close to rank with confidence. One of them has opposed spins and no net moment, and the values are for another.", "No state is clearly lower than this one, of those found from 11 collinear starts. The list's distances and energies, per W, are from rougher runs with fewer k-points, on the structure relaxed from parallel spins. With the full k-points, and relaxed only where that promised a gain, the best other state lies 0.1 meV per W lower. That is so slight that parallel spins are shown by convention. The gap depends on the order: in r²SCAN+U and on the same k-points, another state, with opposed spins and no net moment, has a gap that is 0.11 eV wider. In the rougher runs, an opposed order at +1.5 meV per W has a gap in r²SCAN+U that is 0.41 eV wider than parallel spins'. The list leaves out further states, from +1.5 up.", "The electrons with a U may settle in several states, and this is the lowest that a search found in this cell.", "A U works against bonds between atoms of Mo or W, and favours moments in their place. In our tests the U stretched the Mo–Mo pairs of four halides 0.6 to 0.7 Å beyond their measured lengths, which r²SCAN alone missed by 0.2 to 0.3. It stretched two other crystals' by 0.2, and left several as they were. In this crystal, atoms of Mo or W have moments, and their polyhedra share edges or faces. Not all such neighbours really bond. But if these do, their moments, their couplings and the gap may be false, and a form with shorter bonds may be more stable."]}}